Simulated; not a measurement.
{"formula": "Y2CoGa", "space_group": "Amm2", "property": "optical response and colour of a metal", "method": {"name": "r²SCAN", "program": "dft", "known_error": "In our tests on 21 metals, its reflectance near 633 nm missed the measured one by 4 percentage points in the median, but by 19 to 28 in copper, TiN and AuAl₂, and in an earlier test by 38 in VN."}, "notes": ["The spectrum is that of independent particles, without local fields or spin–orbit coupling. The free electrons' damping isn't calculated, but taken as 0.1 eV. The transitions between bands are smeared by 0.1 eV, and their lifetimes, which would smooth peaks and dips, are left out.", "A reflectance is a flat surface's at normal incidence, and the colour is that of its mirror reflection in daylight. They and ε are means over polarisations. The film is free-standing and has that mean ε, and the sunlight is AM1.5G. The sphere is far smaller than the wavelength, and a value for a range is a mean over photon energy.", "These are the figures of the magnetic order that is given, and can change much with that order. The plasma energy and colour can be far off if the moments are false.", "The lowest plasmon is taken as the first energy at which ε₁ rises through zero with an ε₂ under 2, or under 5 if that zero is sharp. The strongest peak of energy loss can lie far higher. Over 8 eV ε₁ often grazes zero, so the plasmon can be many eV wide, and another zero could have counted. Its energy hasn't been tested against measurement.", "The remaining notes are on the crystal's structure and ground state.", "r²SCAN puts the magnetic metals Cr, Fe and Co too low in energy beside many of their compounds, so one that has been made can seem unstable, most of all where that element is among its competing phases.", "r²SCAN can give a metal moments that are too large, or that the real one lacks, and can choose the wrong order."], "caution": "The crystal's structure or ground state is in some doubt; see the notes after the results.", "values": {"unscreened_plasma_energy_of_free_electrons_eV": 2.81, "least_unscreened_plasma_energy_over_polarisations_eV": 2.15, "polarisation_of_plasmon_and_onset": "along b", "lowest_plasmon_eV": 13.57, "interband_onset_eV": null, "reflectance_percent": {"450 nm": 48, "550 nm": 53, "633 nm": 58, "650 nm": 58}, "permittivity_at_633_nm": {"ε1": -5.0, "ε2": 19}, "interband_ε2": {"0.5 eV": 59, "0.75 eV": 44, "1 eV": 30, "1.25 eV": 24, "1.5 eV": 23, "2 eV": 17, "3 eV": 7.7, "5 eV": 6.3}, "plasmonic_quality_−ε1/ε2_at_633_nm": 0.26, "colour_CIELAB": {"L*": 79, "a*": 1, "b*": 6, "C*": 6}, "sunlight_absorbed_by_an_opaque_piece_percent": 44, "daylight_through_a_10_nm_film_percent": 30, "width_of_hyperbolic_range_eV": 0.0, "absorption_of_a_small_sphere_in_water_um2_per_um3": {"400 to 700 nm": 23, "700 to 1350 nm": 5.9}, "mean_interband_ε2_from_800_to_2500_nm": 34}, "structure": {"cell": {"a": 4.307, "b": 3.792, "c": 10.916}, "sites": [["Y", "2a", 0, 0, 0], ["Y", "2b", 0.5, 0, 0.2859], ["Co", "2a", 0, 0, 0.7054], ["Ga", "2b", 0.5, 0, 0.5762]], "relaxed_in": "r²SCAN", "starting_structure": "a calculated one from the Open Quantum Materials Database"}, "ground_state": {"method": "r²SCAN", "program": "dft", "energy_above_hull_meV_per_atom": 106, "magnetic_order": "ferromagnetic", "kind_of_order_is_decided_in_this_method": false}, "notes_on_the_results": {"notes": ["The free electrons' plasma energy is 2.81 eV (2.7 along a, 3.5 along b and 2.1 along c). The plasmon is given for light polarised along b, where the crystal conducts best. That polarisation's ε₁ first rises through zero at 1.37 eV, but with an ε₂ of 20 that is too damped to count as a plasmon. The lowest zero that is sharp, or has little loss, is the plasmon at 13.57 eV.", "For light polarised along b, the ε₂ of the transitions between bands is already over 1 at 0.3 eV, the lowest energy that is looked at, so no onset is given. A clear window, in which it stays under 1 just above the plasmon, is looked for only where the plasmon lies under 5 eV.", "At 633 nm, depending on the polarisation, it reflects 60% along a, 61% along b and 55% along c, a contrast of 5 points by the unrounded values.", "The absorption of a small sphere of it in water has no strong, clear peak between 0.5 and 5 eV, but rises to 64 μm² per μm³ by 5 eV. The sphere's plasmon needs ε₁ near −3.5 and a small ε₂.", "From 3.05 eV to 5.23 eV, ε₁ is negative for one polarisation and positive for another, and that is the widest of several such stretches. But to count as hyperbolic it has to be larger in size than ε₂ in both, and no such range is 0.05 eV wide. Within that stretch it comes nearest at 3.40 eV, where ε is 2.0 + 7.3i along a, −2.1 + 7.4i along b and −0.03 + 7.7i along c.", "The remaining notes are on the crystal's structure and ground state.", "The magnetic order is undecided, since the lowest states are too close to rank with confidence."]}, "run_times": {"this_property": ["r²SCAN single point with independent-particle optics (4 atoms, 2,560 k-points, 640-point k-mesh for the optics, 68 bands, k·p interpolation between the k-points, spin-polarised): 49 s on 16 vCPUs (AMD EPYC)."]}}